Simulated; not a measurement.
{"property": "binding energies and charge levels of a defect pair", "host": "silicon", "formula": "Si", "space_group": "Fd-3m", "defect": "B on a site of Si next to Te on a site of Si", "symbol": "B_Si–Te_Si", "method": "The defects' values and the gaps are calculated by DFT, and not measured. The main ones are the hybrid HSE06's, with r²SCAN's beside them where those were obtained. The program is the DFT code, a plane-wave PAW code, at 420 eV, with one mean-value k-point in each supercell. In every functional the cell is held at r²SCAN's lattice, and the host's sites and the distances between them are r²SCAN's. At each charge r²SCAN relaxed many starts in the small cell (sites, bonds made or broken, spins and random moves), and the best of those in the main cell. HSE06 then relaxed the best few at the charges that might be stable, with further starts where a carrier might settle on one atom. In the main cell the lowest states' energies add r²SCAN's change from that k-point to a 2×2×2 mesh. Charged cells have Kumagai and Oba's correction (Phys. Rev. B 89, 195205), by our own code, with the static permittivity. Band edges are the perfect crystal's in the same functional, a hybrid's from a coarse mesh plus r²SCAN's change to a fine one, and they aren't shifted to the measured gap. As a check of the size, r²SCAN's lowest structures were relaxed again in the large cell. There is no spin–orbit coupling, dispersion term or vibrational energy. Each run's spin is collinear and fixed. Open shells with no net spin were tried only on dangling bonds in a covalent crystal, or where some moments had turned over by themselves. Holes on separate anions were mostly tried only with parallel spins, so their net spin is undecided.", "known_error": "Against 60 measured levels of pairs, most of them in Si and none a deep one in an oxide, this method's HSE06 missed by 0.09 eV on average and by at most 0.42, so close levels or spins may be in the wrong order, and 14 of the 60 came out metastable or at or beyond a band's edge. Against 18 measured binding energies HSE06 missed by 0.21 eV on average and by at most 0.74, nearly always binding too strongly. Other functionals' values weren't checked against measurements. Levels in wide-gap oxides and nitrides are probably less sure, since they move with the share of exact exchange. The large cell moved about 95% of r²SCAN's levels and bindings by 0.09 eV or less, though it tends to move a layered host's further. Searching 61 defects again, with three times the random moves, found a lower state in HSE06 for 5 of them, by 0.2 to 0.5 eV, and at 7 of 183 stable charges.", "definitions": "The two parts are nearest neighbours of their kinds of site, and an interstitial lies beside its partner or on an atom beside it. A binding energy is the separate parts' energy less the pair's, so it's positive where they attract. At a fixed charge the parts share it in the cheapest way that their counted states allow, which may leave a hole (h⁺) or an electron (e⁻) to the crystal. At a given Fermi level each has its own stable charge, and electrons come and go at that level. A neutral defect is the lowest of its neutral state and its charged ones with their carriers given to the crystal, at the band's edge or self-trapped. Each charge has the lowest sites, shape and spin that were found for it, so a level may join states on unlike sites. Levels are thermodynamic. Stable charges, structures and unlabelled values are HSE06's. A level at or just beyond an edge is of a localised state, and may lie inside the real gap, above all where HSE06's is too narrow. Another functional's values are for the same charges, from its own valence band, and may lie outside its own gap. They're left out where no such state was obtained in it, or its lowest isn't counted. A state isn't counted if a carrier has over 30% of its weight spread on the far half of the atoms, so shallow, hydrogen-like levels are missing, and such a donor or acceptor shows as charged across the gap. Nor is one in which the host breaks down at an extreme charge, by joining its anions with more holes than the parts bring or by further atoms leaving their sites, though most that have a milder charge's shape do count, as do most pairs with v_O at +2. Such states weren't searched in full. A state's energy is its cell's less the perfect cell's, with its electrons exchanged at the valence band's top and no reservoir for its atoms. Its nearest atoms are in Å from its middle. An atom's moment is the spin in its share of the cell, which can be a neighbour's dangling bond's. A small v is a vacancy.", "notes_with_values_in_HSE06_unless_they_name_another_method": [], "band_gap_eV": {"HSE06": 1.14, "r2SCAN": 0.77}, "binding_energies": {"at_fixed_charge": [{"reaction": "B_Si(-1) + Te_Si(+2) → B_Si–Te_Si(+1)", "binding_eV": {"HSE06": 0.92, "r2SCAN": 0.91, "r2SCAN_in_the_large_cell": 0.89}}, {"reaction": "B_Si(-1) + Te_Si(+1) → B_Si–Te_Si(0)", "binding_eV": {"HSE06": 0.61, "r2SCAN": 0.61, "r2SCAN_in_the_large_cell": 0.61}}], "by_fermi_level_in_HSE06": [{"fermi_level": "the valence band's top", "reaction": "B_Si(-1) + Te_Si(+2) → B_Si–Te_Si(+1)", "binding_eV": {"HSE06": 0.92}}, {"fermi_level": "mid-gap", "reaction": "B_Si(-1) + Te_Si(+2) → B_Si–Te_Si(+1)", "binding_eV": {"HSE06": 0.92}}, {"fermi_level": "the conduction band's bottom", "reaction": "B_Si(-1) + Te_Si(0) → B_Si–Te_Si(0) + e⁻", "binding_eV": {"HSE06": 0.48}}], "between_neutral_defects_in_HSE06": {"binding_eV": {"HSE06": 1.62}, "with_their_carriers_in_the_crystal": ["B_Si(-1)"]}, "further_apart_in_r2SCAN": {"charge": 1, "about": "Some pairings beyond nearest neighbours, on the nearest pair's kinds of site, each relaxed once at its spin, with no search. A negative energy means that it's bound more strongly.", "pairings": [{"sites_apart_Å": 3.85, "energy_above_the_nearest_pair_eV": {"r2SCAN": 0.16}}, {"sites_apart_Å": 4.52, "energy_above_the_nearest_pair_eV": {"r2SCAN": 0.33}}, {"sites_apart_Å": 5.45, "energy_above_the_nearest_pair_eV": {"r2SCAN": 0.38}}]}}, "stable_charges_in_HSE06": [1, 0], "charge_transition_levels": [{"transition": "(+1/0)", "above_valence_band_eV": {"HSE06": 1.04, "r2SCAN": 0.7, "r2SCAN_in_the_large_cell": 0.68}, "below_conduction_band_in_HSE06_eV": 0.1}], "parts_alone": {"B_Si": {"stable_charges_in_HSE06": [-1], "charge_transition_levels": []}, "Te_Si": {"stable_charges_in_HSE06": [2, 1, 0], "charge_transition_levels": [{"transition": "(+2/+1)", "above_valence_band_eV": {"HSE06": 0.74, "r2SCAN": 0.4, "r2SCAN_in_the_large_cell": 0.4}, "below_conduction_band_in_HSE06_eV": 0.41}, {"transition": "(+1/0)", "above_valence_band_eV": {"HSE06": 1.01, "r2SCAN": 0.68, "r2SCAN_in_the_large_cell": 0.66}, "below_conduction_band_in_HSE06_eV": 0.13}]}}, "states": [{"method": "HSE06, with r²SCAN's change to the finer mesh in its energy", "charge": 1, "stable_for_fermi_levels_eV": [0.0, 1.04], "net_spin_μB": 0, "structure": "One Te lies on a 4-fold site of Si, with 1 B at 2.38 Å and 3 Si at 2.63 Å. One B lies on a 4-fold site of Si, with 3 Si at 2.08 Å and 1 Te at 2.38 Å. Those two atoms are 2.38 Å apart.", "energy_eV": {"HSE06": -5866.809}, "of_which_Kumagai_Oba_correction_eV": 0.133, "nearest_atoms": ["Te -0.69 0.69 -0.69", "B 0.69 -0.69 0.69", "Si 1.81 -1.82 -0.65", "Si 1.81 0.65 1.82", "Si -0.65 -1.82 1.82", "Si 0.69 2.27 -2.27", "Si -2.27 2.27 0.69", "Si -2.27 -0.69 -2.27"]}, {"method": "HSE06, with r²SCAN's change to the finer mesh in its energy", "charge": 0, "stable_for_fermi_levels_eV": [1.04, 1.14], "net_spin_μB": 1, "structure": "One B lies on a 4-fold site of Si, with 3 Si at 2.07 to 2.08 Å and 1 Te at 2.39 Å. One Te lies on a 4-fold site of Si, with 1 B at 2.39 Å and 3 Si at 2.63 to 2.67 Å. Those two atoms are 2.39 Å apart. Its largest moments, in μB, are 0.10 on Si and 0.10 on Si.", "energy_eV": {"HSE06": -5865.766}, "of_which_Kumagai_Oba_correction_eV": 0, "nearest_atoms": ["B -0.70 0.68 -0.68", "Te 0.70 -0.68 0.68", "Si -1.81 -0.65 -1.80", "Si -1.81 1.81 0.65", "Si 0.65 1.80 -1.80", "Si -0.67 -2.27 2.27", "Si 2.29 0.70 2.32", "Si 2.29 -2.32 -0.70"]}, {"method": "HSE06, with r²SCAN's change to the finer mesh in its energy", "charge": -1, "stable_for_fermi_levels_eV": null, "net_spin_μB": 0, "structure": "One B lies on a 4-fold site of Si, with 3 Si at 2.06 to 2.08 Å and 1 Te at 2.39 Å. One Te lies on a 4-fold site of Si, with 1 B at 2.39 Å and 3 Si at 2.64 to 2.69 Å. Those two atoms are 2.39 Å apart.", "energy_eV": {"HSE06": -5864.501}, "of_which_Kumagai_Oba_correction_eV": 0.04}], "search": {"charges_tried": [-3, -2, -1, 0, 1, 2, 3], "r2SCAN_relaxations_in_the_small_cell": 271, "r2SCAN_relaxations_in_the_main_cell": 8, "HSE06_relaxations": 3}, "host_crystal": {"lattice": "relaxed in r²SCAN", "primitive_cell_Å": ["0.0000 2.7221 -2.7221", "-2.7221 -2.7221 0.0000", "0.0000 2.7221 2.7221"], "atoms_Å": ["Si -2.0415 0.6805 -2.0416", "Si -0.6805 2.0416 2.0416"], "static_permittivity_in_r2SCAN_xx_yy_zz": [11.7, 11.7, 11.7], "supercells": {"small": {"atoms": 64, "nearest_image_Å": 10.9}, "main": {"atoms": 216, "nearest_image_Å": 16.3, "matrix": [[-3, -6, -3], [-3, 0, 3], [-3, 0, -3]], "k_point": [0.23, -0.23, -0.25]}, "large": {"atoms": 512, "nearest_image_Å": 21.8}}}, "run_times": ["search of many r²SCAN relaxations, four at a time, in the small cell, 11 runs (64 atoms): 269 to 953 s each on 16 vCPUs (AMD EPYC).", "r²SCAN relaxation, in the main cell, 12 runs: 70 to 704 s each on 8 vCPUs (AMD EPYC).", "HSE06 band edges, in the primitive cell (2 atoms): 7 s on 32 vCPUs (AMD EPYC).", "r²SCAN band edges, in the primitive cell, 2 runs (2 atoms): 6 to 14 s each on 32 vCPUs (AMD EPYC).", "HSE06 relaxation, in the main cell, 4 runs: 7 to 16 s each on one H100.", "r²SCAN single point, in the main cell on 2×2×2 k-points, 10 runs: 87 to 277 s each on 16 vCPUs (AMD EPYC, Intel Xeon).", "r²SCAN single point, in the main cell, 3 runs: 61 to 131 s each on 8 vCPUs (AMD EPYC).", "r²SCAN relaxation, in the large cell: 113 s on 32 vCPUs (AMD EPYC).", "r²SCAN relaxation, in the large cell, 3 runs: 10 to 16 s each on one H100."]}